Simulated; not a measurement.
{"formula": "Co2Ni5Pd", "space_group": "Pbam", "property": "relaxed structure and formation energy", "method": {"name": "r²SCAN", "program": "dft", "known_error": "On magnetic metals in our tests, it missed measured formation enthalpies by 0.08 eV per atom and volumes by 2% on average. Its competing phases and elements may have used any of our builds. Put on one zero, their energies agreed within 0.13 meV per atom in nine of ten, but about one magnetic run in fifty ended in another state."}, "notes": ["A learned potential took the relaxation's first steps, and DFT finished it. No distortion of lower symmetry was looked for, except any that an order of spins or orbitals brings, so the crystal may be unstable against one.", "The hull is built from a list of measured and predicted phases of these elements, in the same method. Most of those were relaxed by a learned potential and then loosely by DFT, which in a few left the potential's cell as it was.", "In our tests the cohesive energies of 22 transition metals missed by 0.4 eV per atom on average, and a compound carries its elements' errors in proportion.", "The states at the Fermi level are averaged over about 0.1 eV.", "A label such as Ni1 counts that element's sites, in the structure's order.", "The formation energy is relative to ferromagnetic fcc Co (lower in r²SCAN than its usual form), ferromagnetic fcc Ni and fcc Pd (ferromagnetic in r²SCAN, unlike the real metal; the moments lower that metal by about 10 meV per Pd atom).", "Our list of phases has no other structure of this formula, so none was compared.", "r²SCAN puts the magnetic metals Cr, Fe and Co too low in energy beside many of their compounds, so one that has been made can seem unstable, most of all where that element is among its competing phases. In our tests, the formation energies of CoSb, Co₂P, Zr₂Co, HfCo₂, FeGe, FeSi and Cr₃Si lay about 0.1 to 0.2 eV per atom above measured ones, but those of Pt's alloys with Cr or Fe (CrPt₃, FePt, FePt₃ and Fe₃Pt) lay about as far below.", "r²SCAN can give a metal moments that are too large, or that the real one lacks, and can choose the wrong order."], "values": {"formation_energy_eV_per_atom": 0.041, "energy_above_hull_meV_per_atom": 57, "cohesive_energy_eV_per_atom": 4.56, "band_gap_eV": 0.0, "states_at_fermi_level_per_eV_per_atom": 1.27, "unenhanced_sommerfeld_coefficient_mJ_per_K2_per_mol_of_atoms": 3.0, "density_g_per_cm3": 9.52, "volume_Å3_per_atom": 11.29, "magnetic_order": "ferromagnetic", "kind_of_order_is_decided_in_this_method": true, "net_moment_μB_per_formula_unit": 8.01, "dimensions_of_bonding": 3, "is_polar": false, "nearest_neighbours_Å": {"Co–Ni": 2.43, "Ni–Ni": 2.45, "Ni–Pd": 2.53}, "neighbours": {"Co": "10 Ni at 2.43 to 2.61 Å and 2 Pd at 2.56 Å [cuboctahedron]", "Ni1": "6 Ni (2 at 2.48 and 4 at 2.52 Å), 4 Co at 2.52 Å and 2 Pd at 2.53 Å [cuboctahedron]", "Ni2": "4 Co (1 at 2.43, 1 at 2.45 and 2 at 2.61 Å), 6 Ni (2 at 2.45, 2 at 2.52 and 2 at 2.53 Å) and 2 Pd at 2.55 Å [cuboctahedron]", "Ni3": "4 Co (2 at 2.45 and 2 at 2.53 Å), 7 Ni (2 at 2.45, 1 at 2.48 and 4 at 2.53 Å) and 1 Pd at 2.56 Å [cuboctahedron]", "Pd": "8 Ni (2 at 2.53, 4 at 2.55 and 2 at 2.56 Å) and 4 Co at 2.56 Å [cuboctahedron]"}, "shortest_distances_of_other_pairs_Å": {"Co–Co": 3.51, "Pd–Pd": 3.55}, "lowest_mixture_of_other_formulas": [{"formula": "CoNi8", "space_group": "I4/mmm", "share_of_atoms": 0.429, "formation_energy_eV_per_atom": -0.007, "structure_is_from": "Alexandria"}, {"formula": "CoNi", "space_group": "Pmma", "share_of_atoms": 0.405, "formation_energy_eV_per_atom": -0.024, "structure_is_from": "our own calculations"}, {"formula": "NiPd3", "space_group": "P4/mmm", "share_of_atoms": 0.167, "formation_energy_eV_per_atom": -0.023, "structure_is_by_analogy": true}], "energy_above_that_mixture_meV_per_atom": 57}, "structure": {"cell": {"a": 5.053, "b": 10.08, "c": 3.546}, "sites": [["Co", "4g", 0.2409, 0.1294, 0], ["Ni", "2b", 0, 0, 0.5], ["Ni", "4g", 0.2435, 0.8707, 0], ["Ni", "4h", -0.0011, 0.2458, 0.5], ["Pd", "2d", 0, 0.5, 0.5]], "relaxed_in": "r²SCAN", "before_relaxation": {"source": "a calculated one from the Alexandria database", "space_group": "Pbam", "cell": {"a": 5.087, "b": 10.156, "c": 3.576}, "sites": [["Co", "4g", 0.2402, 0.1295, 0], ["Ni", "2b", 0, 0, 0.5], ["Ni", "4g", 0.2428, 0.8708, 0], ["Ni", "4h", 0, 0.2464, 0.5], ["Pd", "2d", 0, 0.5, 0.5]]}}, "run_times": {"relaxation_and_ground_state": ["The learned potential PET-OMat, first guess at the structure, which DFT may not use (16 atoms): 11 s on 4 vCPUs (AMD EPYC).", "r²SCAN single point, 2 runs (16 atoms): 13 s (180 k-points, light settings) and 85 s (60 k-points, spin-polarised) on 4 vCPUs.", "r²SCAN single point, 36 runs (spin-polarised): from 17 s (16 atoms, 180 k-points, light settings) to 2.5 min (32 atoms, 96 k-points, light settings) on 16 vCPUs, summing to 29 min.", "r²SCAN relaxation, 6 runs (spin-polarised): from 16 s (16 atoms, 216 k-points, 2 steps) to 1.7 min (32 atoms, 108 k-points, 5 steps) on 16 vCPUs, summing to 6.1 min.", "r²SCAN single point, 9 runs (spin-polarised, light settings): from 75 s to 20 min (both of those: 32 atoms, 96 k-points) on 16 vCPUs, summing to 58 min.", "r²SCAN single point with band energies (16 atoms, 512 k-points, bands at 224 k-points, spin-polarised): 1.9 min on 16 vCPUs (Intel Xeon).", "Together these used 26 vCPU-hours."]}}